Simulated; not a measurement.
{"material": "Rh on BP(110)", "family": "semiconductors under one contact", "design": {"semiconductor": "BP", "face": "(110)", "contact": "Rh"}, "name": "Rh on BP(110)", "semiconductor": "BP", "semiconductor_face": "(110)", "contact": "Rh", "contact_structure": "fcc", "contact_space_group": "Fm-3m", "spin": "none, so any magnetic order is left out", "terminating_element": null, "segregated_element": null, "method": "Periodic cells of alternating semiconductor and contact, each with two interfaces and its own orientation of the contact, which takes the strain. The learned potential PET-MAD chose each cell's endings and arrangement. Our DFT code then relaxed all but the semiconductor's middle in r²SCAN (PAW, 480 eV). A barrier joins r²SCAN's Fermi level to the bulk's HSE06 band edges through the electrostatic potential in that middle, with spin–orbit coupling in the valence edge. It and the interface energy are means of the cell's two interfaces. The interface energy is against the bulk semiconductor and the strained contact, whose strain energy is the learned potential's, at the chemical potentials given, which are in the middle of any range that is left free, and against the pure element for any added atoms. That with no reservoir has each cell at the potentials that favour it least, of those that the two crystals allow. A relaxation has settled once its forces are under 0.12 eV/Å and the next step promises under 0.03 eV, or once they are under 0.35 eV/Å and two steps have gained under 0.03 eV.", "check_against_measurements": {"summary": "The calculated electron barriers were compared with 84 published values, for cleanly laid metals and a few silicides on 16 semiconductors, and their difference between two semiconductors under one contact was 0.42 eV off (root mean square), or 0.38 eV without two partly finished cases. Diamond, SiC, GaN and ZnO were then set aside, as their barriers had been 0.6 to 1.2 eV off in separate checks of changing the contact, and on the other eleven it was 0.30 eV off, against 0.58 eV for predicting none, with barriers that were 0.16 eV too low on average, and nearly 0.4 eV on ZnS, ZnTe and CdTe. The difference between two contacts on one III–V crystal was worse than predicting none, and so was that between two nitrides or other such compounds on Si or Ge. On Ge, counting a later comparison, six of the seven contacts that were calculated under 0.35 eV measure 0.49 to 0.60. The ordered alloys, InAs, GaSb, AlSb, AlP, BP, BAs, BeTe, CdSe, the polar faces of CdS, compound contacts on any of these but Si and Ge, hole barriers, interface energies and the effect of changing the face are unchecked.", "properties": {"electron barrier": {"bar": "missed, with an error in a change of 0.42 eV, against a bar of 0.40 and 1.50 for predicting no change, once two partly finished cases are counted", "least_change_taken_as_resolved": "0.45 eV"}}, "failed": {"a barrier's change between two contacts on one III–V crystal": "an error in a change of 0.22 eV, against a bar of 0.40 and 0.17 for predicting no change", "a barrier's change between two nitrides or other such compounds on Si or Ge": "an error in a change of 0.36 eV, against a bar of 0.40 and 0.26 for predicting no change"}}, "notes": ["every interface is clean and at 0 K; the search lets the outer 3 to 4 Å of each crystal mix, which for a reactive metal can take up most or all of the contact, as that may be only 11 Å thick", "the search is short and can miss the lowest arrangement, and the barriers have no image lowering or band bending", "the k-mesh is shifted to leave out the zone's centre, so states at a band's very edge aren't sampled; a negative barrier means that the Fermi level lies in the band, and its size is rough", "VASP supplied the band edges' small steps from the k-mesh to the true extrema, and the spin–orbit shift"], "caution": "Some of these results are doubtful; see the notes after them.", "electron_barrier_eV": 1.48, "hole_barrier_eV": 0.46, "hse06_band_gap_eV": 1.95, "interface_energy_J_per_m2": -0.12, "interface_energy_with_no_reservoir_J_per_m2": 0.3, "values_are": "means over the cells", "cells_without_a_result": 0, "barrier_standard_error_eV": 0.11, "barrier_standard_error_is": "from the difference between a cell's two interfaces", "chemical_potentials_against_the_elements_eV": {"B": -0.48, "P": -0.48, "Rh": 0.0}, "cells": [{"contact_face": "(110)", "contact_strains_percent": [3.3, 3.3], "area_angstrom2": 43.6, "formula": "B36P41Rh39", "electron_barrier_eV": 1.4, "hole_barrier_eV": 0.55, "interface_energy_J_per_m2": -0.12, "rough_electron_barriers_at_the_semiconductors_upper_and_lower_faces_from_the_field_in_its_middle_eV": [1.61, 1.2], "k_mesh": [6, 4, 1], "largest_force_eV_per_angstrom": 0.065, "relaxation_settled": true, "thickest_mixed_layer_angstrom": 2.8, "contact_atoms": 39, "contact_atoms_over_3.6_angstrom_from_the_semiconductors": 10, "structure_from_the_learned_potential": {"lattice_angstrom": [[3.205, 4.532, 0.0], [-6.409, 4.532, 0.0], [-2.762, 1.556, 33.874]], "species": ["Rh", "Rh", "Rh", "Rh", "B", "P", "P", "Rh", "Rh", "Rh", "Rh", "Rh", "Rh", "P", "P", "P", "B", "P", "B", "P", "B", "P", "B", "P", "B", "P", "B", "B", "P", "B", "P", "B", "P", "B", "P", "B", "P", "B", "P", "B", "P", "B", "P", "B", "P", "B", "P", "B", "P", "B", "P", "B", "P", "B", "P", "B", "P", "B", "P", "B", "P", "B", "P", "B", "P", "B", "P", "B", "P", "B", "P", "B", "P", "B", "P", "B", "P", "B", "B", "P", "P", "B", "P", "P", "P", "Rh", "Rh", "Rh", "Rh", "Rh", "Rh", "P", "B", "Rh", "Rh", "Rh", "Rh", "Rh", "Rh", "Rh", "Rh", "Rh", "Rh", "Rh", "Rh", "Rh", "Rh", "Rh", "Rh", "Rh", "Rh", "Rh", "Rh", "Rh", "Rh", "Rh"], "cartesian_positions_angstrom": [[-4.546, 6.124, -14.491], [-1.143, 4.249, -14.197], [0.314, 6.467, -14.327], [-2.966, 8.622, -14.245], [-2.707, 6.673, -13.607], [1.199, 4.55, -13.529], [-2.233, 3.207, -12.592], [-0.595, 1.751, -12.601], [1.946, 2.857, -12.246], [-1.218, 7.501, -12.186], [-2.828, 5.277, -11.97], [-0.059, 4.364, -11.005], [-6.143, 4.392, -10.765], [-4.69, 6.041, -10.492], [-1.364, 6.041, -10.49], [-1.505, 1.144, -10.482], [-3.965, 4.183, -10.462], [0.012, 3.425, -8.893], [-1.6, 2.296, -8.89], [-3.251, 3.404, -8.81], [1.652, 2.338, -8.75], [-3.152, 7.945, -8.752], [-1.602, 6.765, -8.707], [-1.604, 1.146, -7.255], [0.01, 4.523, -7.248], [-4.8, 5.684, -7.205], [-3.214, 4.534, -7.205], [0.015, 0.033, -7.196], [-1.598, 5.62, -7.188], [-1.604, 6.791, -5.605], [-3.208, 3.392, -5.611], [1.61, 2.273, -5.603], [-3.201, 7.941, -5.605], [-1.602, 2.266, -5.625], [0.008, 3.398, -5.627], [-3.205, 4.532, -4.006], [-1.602, 5.665, -4.006], [0.0, 0.0, -4.006], [-4.807, 5.665, -4.006], [0.0, 4.532, -4.006], [-1.602, 1.133, -4.006], [-1.602, 6.798, -2.403], [-3.205, 3.399, -2.403], [1.602, 2.266, -2.403], [-3.205, 7.931, -2.403], [-1.602, 2.266, -2.403], [0.0, 3.399, -2.403], [-3.205, 4.532, -0.801], [-1.602, 5.665, -0.801], [0.0, 0.0, -0.801], [-4.807, 5.665, -0.801], [0.0, 4.532, -0.801], [-1.602, 1.133, -0.801], [-1.602, 6.798, 0.801], [-3.205, 3.399, 0.801], [1.602, 2.266, 0.801], [-3.205, 7.931, 0.801], [-1.602, 2.266, 0.801], [0.0, 3.399, 0.801], [-3.205, 4.532, 2.403], [-1.602, 5.665, 2.403], [0.0, 0.0, 2.403], [-4.807, 5.665, 2.403], [0.0, 4.532, 2.403], [-1.602, 1.133, 2.403], [-1.602, 6.798, 4.006], [-3.205, 3.399, 4.006], [1.602, 2.266, 4.006], [-3.205, 7.931, 4.006], [-1.602, 2.266, 4.006], [0.0, 3.399, 4.006], [-3.215, 4.532, 5.627], [-1.615, 5.652, 5.648], [0.012, 0.031, 5.597], [-4.797, 5.674, 5.6], [-0.008, 4.528, 5.591], [-1.609, 1.115, 5.594], [1.631, 2.332, 7.13], [-1.615, 2.274, 7.141], [-0.015, 3.393, 7.181], [-3.225, 3.353, 7.214], [-1.63, 6.801, 7.231], [-3.192, 8.002, 7.236], [-4.522, 5.964, 8.828], [-1.741, 1.316, 8.822], [-0.401, 4.658, 9.009], [-6.312, 4.618, 9.296], [-2.291, 6.475, 9.383], [-3.553, 3.966, 9.406], [1.282, 2.998, 10.338], [-1.257, 2.481, 10.714], [-1.928, 4.659, 10.94], [2.322, 4.551, 11.334], [0.294, 5.239, 11.578], [-3.969, 5.587, 11.619], [-2.372, 7.915, 11.604], [-0.037, 1.143, 12.882], [-3.165, 3.286, 12.808], [1.58, 3.293, 12.982], [-1.73, 5.704, 13.035], [-2.431, 7.923, 14.261], [0.727, 5.631, 14.223], [-4.08, 5.613, 14.27], [-0.823, 3.35, 14.158], [-1.647, 5.641, 15.564], [1.561, 3.36, 15.564], [-3.246, 3.355, 15.497], [-0.075, 1.089, 15.537], [-0.853, 3.357, 16.8], [-4.056, 5.637, 16.911], [0.754, 5.635, 16.89], [-2.463, 7.917, 16.871], [-0.034, 1.11, 18.119], [-3.285, 3.372, 18.125], [1.582, 3.387, 18.274], [-1.665, 5.512, 18.148]]}, "structure_relaxed_in_r2scan": {"lattice_angstrom": [[3.205, 4.532, 0.0], [-6.409, 4.532, 0.0], [-2.839, 1.493, 33.859]], "species": ["Rh", "Rh", "Rh", "Rh", "B", "P", "P", "Rh", "Rh", "Rh", "Rh", "Rh", "Rh", "P", "P", "P", "B", "P", "B", "P", "B", "P", "B", "P", "B", "P", "B", "B", "P", "B", "P", "B", "P", "B", "P", "B", "P", "B", "P", "B", "P", "B", "P", "B", "P", "B", "P", "B", "P", "B", "P", "B", "P", "B", "P", "B", "P", "B", "P", "B", "P", "B", "P", "B", "P", "B", "P", "B", "P", "B", "P", "B", "P", "B", "P", "B", "P", "B", "B", "P", "P", "B", "P", "P", "P", "Rh", "Rh", "Rh", "Rh", "Rh", "Rh", "P", "B", "Rh", "Rh", "Rh", "Rh", "Rh", "Rh", "Rh", "Rh", "Rh", "Rh", "Rh", "Rh", "Rh", "Rh", "Rh", "Rh", "Rh", "Rh", "Rh", "Rh", "Rh", "Rh", "Rh"], "cartesian_positions_angstrom": [[-4.489, 6.14, -14.517], [-1.095, 4.306, -14.189], [0.361, 6.496, -14.374], [-2.953, 8.63, -14.233], [-2.652, 6.684, -13.613], [1.217, 4.534, -13.607], [-2.225, 3.234, -12.645], [-0.665, 1.708, -12.571], [1.885, 2.848, -12.274], [-1.174, 7.488, -12.178], [-2.827, 5.285, -11.972], [-0.055, 4.356, -10.972], [-6.144, 4.333, -10.785], [-4.703, 6.033, -10.501], [-1.377, 6.028, -10.472], [-1.501, 1.118, -10.477], [-3.962, 4.17, -10.474], [0.006, 3.422, -8.874], [-1.606, 2.292, -8.892], [-3.262, 3.398, -8.81], [1.64, 2.328, -8.757], [-3.164, 7.944, -8.736], [-1.616, 6.765, -8.697], [-1.609, 1.148, -7.24], [0.006, 4.526, -7.238], [-4.801, 5.68, -7.197], [-3.217, 4.526, -7.2], [0.009, 0.034, -7.191], [-1.603, 5.62, -7.172], [-1.607, 6.789, -5.599], [-3.213, 3.392, -5.606], [1.608, 2.27, -5.602], [-3.203, 7.938, -5.603], [-1.606, 2.269, -5.621], [0.007, 3.396, -5.622], [-3.205, 4.532, -4.006], [-1.602, 5.665, -4.006], [0.0, 0.0, -4.006], [-4.807, 5.665, -4.006], [0.0, 4.532, -4.006], [-1.602, 1.133, -4.006], [-1.602, 6.798, -2.403], [-3.205, 3.399, -2.403], [1.602, 2.266, -2.403], [-3.205, 7.931, -2.403], [-1.602, 2.266, -2.403], [0.0, 3.399, -2.403], [-3.205, 4.532, -0.801], [-1.602, 5.665, -0.801], [0.0, 0.0, -0.801], [-4.807, 5.665, -0.801], [0.0, 4.532, -0.801], [-1.602, 1.133, -0.801], [-1.602, 6.798, 0.801], [-3.205, 3.399, 0.801], [1.602, 2.266, 0.801], [-3.205, 7.931, 0.801], [-1.602, 2.266, 0.801], [0.0, 3.399, 0.801], [-3.205, 4.532, 2.403], [-1.602, 5.665, 2.403], [0.0, 0.0, 2.403], [-4.807, 5.665, 2.403], [0.0, 4.532, 2.403], [-1.602, 1.133, 2.403], [-1.602, 6.798, 4.006], [-3.205, 3.399, 4.006], [1.602, 2.266, 4.006], [-3.205, 7.931, 4.006], [-1.602, 2.266, 4.006], [0.0, 3.399, 4.006], [-3.208, 4.54, 5.624], [-1.61, 5.653, 5.638], [0.026, 0.044, 5.596], [-4.786, 5.685, 5.587], [0.002, 4.542, 5.589], [-1.598, 1.123, 5.583], [1.652, 2.347, 7.13], [-1.59, 2.292, 7.134], [0.005, 3.405, 7.178], [-3.21, 3.351, 7.197], [-1.607, 6.81, 7.219], [-3.166, 8.013, 7.229], [-4.518, 5.918, 8.801], [-1.692, 1.34, 8.828], [-0.356, 4.727, 8.994], [-6.279, 4.608, 9.344], [-2.324, 6.43, 9.362], [-3.528, 3.905, 9.408], [1.261, 2.99, 10.294], [-1.264, 2.491, 10.74], [-1.913, 4.682, 10.91], [2.291, 4.467, 11.358], [0.314, 5.221, 11.592], [-4.057, 5.505, 11.584], [-2.411, 7.826, 11.59], [-0.079, 1.088, 12.862], [-3.173, 3.222, 12.758], [1.528, 3.203, 12.954], [-1.813, 5.622, 13.009], [-2.456, 7.844, 14.247], [0.68, 5.572, 14.235], [-4.137, 5.541, 14.237], [-0.846, 3.283, 14.147], [-1.696, 5.587, 15.522], [1.541, 3.297, 15.521], [-3.264, 3.298, 15.466], [-0.124, 1.025, 15.505], [-0.884, 3.306, 16.774], [-4.112, 5.561, 16.871], [0.706, 5.579, 16.86], [-2.502, 7.866, 16.821], [-0.047, 1.061, 18.071], [-3.303, 3.33, 18.122], [1.535, 3.36, 18.254], [-1.725, 5.462, 18.092]]}}, {"contact_face": "(311)", "contact_strains_percent": [1.7, -4.6], "area_angstrom2": 58.1, "formula": "B50P56Rh53", "electron_barrier_eV": 1.56, "hole_barrier_eV": 0.38, "interface_energy_J_per_m2": -0.12, "rough_electron_barriers_at_the_semiconductors_upper_and_lower_faces_from_the_field_in_its_middle_eV": [1.62, 1.51], "k_mesh": [4, 4, 1], "largest_force_eV_per_angstrom": 0.111, "relaxation_settled": true, "thickest_mixed_layer_angstrom": 3.2, "contact_atoms": 53, "contact_atoms_over_3.6_angstrom_from_the_semiconductors": 19, "structure_from_the_learned_potential": {"lattice_angstrom": [[6.409, 4.532, 0.0], [-6.409, 4.532, 0.0], [5.677, -0.253, 34.123]], "species": ["Rh", "Rh", "Rh", "Rh", "Rh", "Rh", "Rh", "Rh", "Rh", "Rh", "P", "Rh", "Rh", "Rh", "Rh", "P", "P", "P", "B", "P", "P", "B", "B", "P", "B", "P", "B", "P", "B", "B", "P", "P", "P", "B", "B", "B", "P", "B", "P", "B", "P", "B", "P", "B", "P", "B", "P", "B", "P", "B", "P", "B", "P", "B", "P", "B", "P", "B", "P", "B", "P", "B", "P", "B", "P", "B", "P", "B", "P", "B", "P", "B", "P", "B", "P", "B", "P", "B", "P", "B", "P", "B", "P", "B", "P", "B", "P", "B", "P", "B", "P", "B", "P", "B", "P", "B", "P", "B", "P", "P", "B", "P", "B", "B", "P", "P", "B", "B", "B", "B", "P", "B", "P", "P", "P", "P", "P", "P", "P", "Rh", "Rh", "Rh", "Rh", "Rh", "Rh", "Rh", "Rh", "Rh", "Rh", "Rh", "Rh", "Rh", "Rh", "B", "Rh", "Rh", "Rh", "Rh", "Rh", "Rh", "Rh", "Rh", "Rh", "Rh", "Rh", "Rh", "Rh", "Rh", "Rh", "Rh", "Rh", "Rh", "Rh", "Rh", "Rh", "Rh", "Rh", "Rh", "Rh"], "cartesian_positions_angstrom": [[3.508, 3.901, -13.674], [-0.299, 8.432, -13.676], [-4.159, 3.901, -13.603], [0.961, 3.902, -13.591], [-1.601, 3.931, -13.466], [2.261, 1.825, -12.564], [0.946, 6.36, -12.56], [3.469, 6.336, -12.196], [-0.256, 1.805, -12.197], [-1.602, 6.544, -12.147], [4.812, 4.378, -11.779], [2.77, 3.966, -10.984], [0.442, 8.501, -10.982], [-3.008, 4.428, -10.909], [-0.186, 4.429, -10.91], [-1.596, 2.587, -10.626], [1.565, 1.3, -10.489], [1.652, 5.832, -10.49], [-1.6, 5.824, -10.213], [3.216, 3.34, -8.829], [-0.001, 7.873, -8.829], [-1.597, 6.752, -8.797], [1.576, 2.27, -8.784], [-3.217, 3.477, -8.778], [1.64, 6.802, -8.786], [0.025, 3.478, -8.778], [-1.596, 2.379, -8.71], [4.811, 5.637, -7.262], [3.208, 4.516, -7.248], [6.416, 4.516, -7.248], [1.584, 1.128, -7.207], [1.629, 5.66, -7.208], [-1.597, 5.677, -7.191], [-3.212, 4.576, -7.181], [0.017, 4.576, -7.18], [1.612, 6.802, -5.61], [0.0, 3.401, -5.609], [-1.6, 6.801, -5.597], [-3.199, 3.401, -5.61], [-1.6, 2.254, -5.631], [3.208, 3.4, -5.62], [1.598, 2.269, -5.609], [0.001, 7.932, -5.62], [-3.205, 4.532, -4.006], [1.602, 5.665, -4.006], [0.0, 0.0, -4.006], [-1.602, 5.665, -4.006], [0.0, 4.532, -4.006], [-1.602, 1.133, -4.006], [3.205, 4.532, -4.006], [1.602, 1.133, -4.006], [-1.602, 6.798, -2.403], [-3.205, 3.399, -2.403], [1.602, 2.266, -2.403], [0.0, 7.931, -2.403], [1.602, 6.798, -2.403], [0.0, 3.399, -2.403], [-1.602, 2.266, -2.403], [3.205, 3.399, -2.403], [-6.409, 4.532, -0.801], [-1.602, 5.665, -0.801], [3.205, 4.532, -0.801], [1.602, 1.133, -0.801], [-3.205, 4.532, -0.801], [1.602, 5.665, -0.801], [0.0, 4.532, -0.801], [-1.602, 1.133, -0.801], [1.602, 2.266, 0.801], [0.0, 7.931, 0.801], [-1.602, 2.266, 0.801], [3.205, 3.399, 0.801], [-1.602, 6.798, 0.801], [-3.205, 3.399, 0.801], [1.602, 6.798, 0.801], [0.0, 3.399, 0.801], [3.205, 4.532, 2.403], [1.602, 1.133, 2.403], [0.0, 4.532, 2.403], [-1.602, 1.133, 2.403], [0.0, 0.0, 2.403], [-1.602, 5.665, 2.403], [-3.205, 4.532, 2.403], [1.602, 5.665, 2.403], [-1.602, 2.266, 4.006], [3.205, 3.399, 4.006], [1.602, 6.798, 4.006], [0.0, 3.399, 4.006], [1.602, 2.266, 4.006], [0.0, 7.931, 4.006], [-1.602, 6.798, 4.006], [-3.205, 3.399, 4.006], [-0.001, 4.526, 5.618], [-1.604, 1.133, 5.619], [-3.204, 4.531, 5.606], [1.601, 5.661, 5.608], [3.201, 4.526, 5.619], [1.602, 1.136, 5.623], [-0.003, 0.003, 5.597], [-1.606, 5.664, 5.615], [-0.009, 7.922, 7.177], [1.598, 6.813, 7.191], [-3.203, 3.39, 7.199], [-1.61, 6.803, 7.216], [-1.602, 2.267, 7.229], [-0.0, 3.394, 7.236], [3.195, 3.394, 7.238], [1.598, 2.257, 7.25], [-0.025, -0.005, 8.736], [-3.189, 4.538, 8.762], [0.01, 4.588, 8.787], [1.597, 5.725, 8.808], [3.178, 4.589, 8.791], [-1.615, 5.689, 8.833], [-1.6, 1.15, 8.85], [-4.814, 5.64, 8.861], [-0.09, 8.029, 10.36], [-3.108, 3.578, 10.439], [0.073, 3.686, 10.505], [3.096, 3.709, 10.522], [1.622, 6.755, 10.84], [-1.759, 6.682, 10.891], [-1.488, 2.134, 10.93], [1.593, 2.066, 10.94], [-6.194, 4.632, 12.219], [1.512, 4.454, 12.212], [-1.06, 4.472, 12.351], [-3.615, 4.548, 12.378], [4.075, 4.526, 12.407], [1.594, 6.793, 13.468], [-1.102, 6.846, 13.48], [0.235, 2.468, 13.49], [2.789, 2.45, 13.516], [-2.321, 2.456, 13.546], [0.278, 8.191, 14.027], [-2.341, 4.911, 14.714], [-4.847, 5.029, 14.779], [0.23, 4.893, 14.683], [2.805, 4.888, 14.702], [5.337, 5.016, 14.76], [-1.05, 2.878, 15.87], [-3.612, 2.852, 15.877], [1.515, 2.878, 15.863], [-2.341, 7.376, 15.903], [0.219, 7.345, 15.953], [0.226, 0.805, 17.091], [4.071, 5.305, 17.03], [-3.606, 5.318, 17.082], [-1.057, 5.307, 17.045], [1.515, 5.303, 17.011], [1.502, 7.767, 18.173], [-1.061, 7.782, 18.251], [-2.335, 3.238, 18.169], [0.243, 3.24, 18.151], [2.799, 3.246, 18.226], [2.813, 5.676, 19.352], [0.231, 5.707, 19.349], [-1.081, 1.152, 19.359], [1.513, 1.187, 19.36], [-2.328, 5.736, 19.397]]}, "structure_relaxed_in_r2scan": {"lattice_angstrom": [[6.409, 4.532, 0.0], [-6.409, 4.532, 0.0], [5.695, -0.28, 34.137]], "species": ["Rh", "Rh", "Rh", "Rh", "Rh", "Rh", "Rh", "Rh", "Rh", "Rh", "P", "Rh", "Rh", "Rh", "Rh", "P", "P", "P", "B", "P", "P", "B", "B", "P", "B", "P", "B", "P", "B", "B", "P", "P", "P", "B", "B", "B", "P", "B", "P", "B", "P", "B", "P", "B", "P", "B", "P", "B", "P", "B", "P", "B", "P", "B", "P", "B", "P", "B", "P", "B", "P", "B", "P", "B", "P", "B", "P", "B", "P", "B", "P", "B", "P", "B", "P", "B", "P", "B", "P", "B", "P", "B", "P", "B", "P", "B", "P", "B", "P", "B", "P", "B", "P", "B", "P", "B", "P", "B", "P", "P", "B", "P", "B", "B", "P", "P", "B", "B", "B", "B", "P", "B", "P", "P", "P", "P", "P", "P", "P", "Rh", "Rh", "Rh", "Rh", "Rh", "Rh", "Rh", "Rh", "Rh", "Rh", "Rh", "Rh", "Rh", "Rh", "B", "Rh", "Rh", "Rh", "Rh", "Rh", "Rh", "Rh", "Rh", "Rh", "Rh", "Rh", "Rh", "Rh", "Rh", "Rh", "Rh", "Rh", "Rh", "Rh", "Rh", "Rh", "Rh", "Rh", "Rh", "Rh"], "cartesian_positions_angstrom": [[3.504, 3.873, -13.662], [-0.314, 8.398, -13.668], [-4.183, 3.887, -13.602], [0.96, 3.881, -13.583], [-1.616, 3.878, -13.489], [2.236, 1.784, -12.524], [0.948, 6.328, -12.52], [3.472, 6.296, -12.2], [-0.283, 1.766, -12.224], [-1.612, 6.494, -12.22], [4.811, 4.314, -11.762], [2.738, 3.949, -11.003], [0.472, 8.498, -10.994], [-2.986, 4.411, -10.941], [-0.198, 4.404, -10.937], [-1.596, 2.557, -10.619], [1.613, 1.266, -10.437], [1.62, 5.802, -10.449], [-1.588, 5.805, -10.219], [3.201, 3.352, -8.82], [0.011, 7.888, -8.819], [-1.596, 6.775, -8.828], [1.576, 2.27, -8.762], [-3.214, 3.472, -8.767], [1.638, 6.804, -8.769], [0.019, 3.468, -8.766], [-1.598, 2.372, -8.702], [4.809, 5.636, -7.245], [3.203, 4.52, -7.24], [6.415, 4.52, -7.236], [1.583, 1.128, -7.184], [1.625, 5.662, -7.188], [-1.599, 5.691, -7.193], [-3.211, 4.578, -7.18], [0.012, 4.578, -7.181], [1.611, 6.806, -5.603], [-0.003, 3.4, -5.608], [-1.602, 6.805, -5.596], [-3.199, 3.4, -5.609], [-1.601, 2.255, -5.628], [3.206, 3.397, -5.616], [1.596, 2.274, -5.602], [-0.0, 7.927, -5.615], [-3.205, 4.532, -4.006], [1.602, 5.665, -4.006], [0.0, 0.0, -4.006], [-1.602, 5.665, -4.006], [0.0, 4.532, -4.006], [-1.602, 1.133, -4.006], [3.205, 4.532, -4.006], [1.602, 1.133, -4.006], [-1.602, 6.798, -2.403], [-3.205, 3.399, -2.403], [1.602, 2.266, -2.403], [0.0, 7.931, -2.403], [1.602, 6.798, -2.403], [0.0, 3.399, -2.403], [-1.602, 2.266, -2.403], [3.205, 3.399, -2.403], [-6.409, 4.532, -0.801], [-1.602, 5.665, -0.801], [3.205, 4.532, -0.801], [1.602, 1.133, -0.801], [-3.205, 4.532, -0.801], [1.602, 5.665, -0.801], [0.0, 4.532, -0.801], [-1.602, 1.133, -0.801], [1.602, 2.266, 0.801], [0.0, 7.931, 0.801], [-1.602, 2.266, 0.801], [3.205, 3.399, 0.801], [-1.602, 6.798, 0.801], [-3.205, 3.399, 0.801], [1.602, 6.798, 0.801], [0.0, 3.399, 0.801], [3.205, 4.532, 2.403], [1.602, 1.133, 2.403], [0.0, 4.532, 2.403], [-1.602, 1.133, 2.403], [0.0, 0.0, 2.403], [-1.602, 5.665, 2.403], [-3.205, 4.532, 2.403], [1.602, 5.665, 2.403], [-1.602, 2.266, 4.006], [3.205, 3.399, 4.006], [1.602, 6.798, 4.006], [0.0, 3.399, 4.006], [1.602, 2.266, 4.006], [0.0, 7.931, 4.006], [-1.602, 6.798, 4.006], [-3.205, 3.399, 4.006], [-0.001, 4.533, 5.612], [-1.607, 1.138, 5.616], [-3.205, 4.543, 5.598], [1.599, 5.666, 5.605], [3.199, 4.535, 5.612], [1.601, 1.141, 5.622], [-0.004, 0.015, 5.591], [-1.604, 5.668, 5.612], [-0.011, 7.937, 7.167], [1.595, 6.827, 7.183], [-3.205, 3.402, 7.181], [-1.61, 6.816, 7.209], [-1.604, 2.284, 7.221], [0.0, 3.406, 7.224], [3.197, 3.408, 7.222], [1.599, 2.272, 7.247], [-0.027, 0.025, 8.732], [-3.19, 4.555, 8.749], [0.007, 4.597, 8.787], [1.594, 5.734, 8.788], [3.179, 4.604, 8.783], [-1.618, 5.697, 8.814], [-1.604, 1.169, 8.833], [-4.813, 5.655, 8.851], [-0.102, 8.033, 10.335], [-3.116, 3.554, 10.402], [0.068, 3.676, 10.499], [3.089, 3.687, 10.49], [1.601, 6.769, 10.846], [-1.755, 6.691, 10.913], [-1.489, 2.139, 10.969], [1.591, 2.061, 10.99], [-6.165, 4.583, 12.244], [1.523, 4.46, 12.22], [-1.037, 4.479, 12.385], [-3.595, 4.514, 12.369], [4.091, 4.492, 12.39], [1.617, 6.803, 13.456], [-1.102, 6.845, 13.483], [0.239, 2.421, 13.454], [2.799, 2.428, 13.512], [-2.314, 2.432, 13.563], [0.285, 8.145, 14.088], [-2.325, 4.885, 14.718], [-4.823, 4.988, 14.773], [0.245, 4.874, 14.698], [2.812, 4.867, 14.697], [5.339, 4.982, 14.756], [-1.035, 2.838, 15.874], [-3.606, 2.83, 15.9], [1.523, 2.829, 15.852], [-2.332, 7.349, 15.916], [0.226, 7.313, 15.982], [0.229, 0.764, 17.103], [4.08, 5.283, 17.033], [-3.608, 5.277, 17.095], [-1.051, 5.269, 17.051], [1.52, 5.268, 17.016], [1.512, 7.743, 18.2], [-1.057, 7.747, 18.271], [-2.324, 3.196, 18.192], [0.252, 3.204, 18.157], [2.801, 3.211, 18.237], [2.814, 5.634, 19.377], [0.247, 5.663, 19.368], [-1.072, 1.111, 19.389], [1.514, 1.148, 19.391], [-2.32, 5.694, 19.402]]}}], "notes_on_the_results": {"notes": ["in cells 1 and 2 the two interfaces together are rich in the semiconductor's anions, as the search could choose among a face's endings and add atoms; a real contact with fewer to draw on could have another barrier", "at hole barriers under 0.37 eV the Fermi level is inside r²SCAN's own valence band, whose holes may hold the barrier up", "in all of its cells the two crystals have mixed, so the interface isn't abrupt: the barrier there is that of the mixed layer found, and not of the contact's own crystal and face, and the interface energy includes the heat of that reaction, as far as this thin cell and short search let it go", "the search could add or remove atoms at the chemical potentials given, as if from a reservoir, and the interface energy includes what that gained; had the two crystals been their only source, with pure elements left over, the same cells would give 0.30 J/m², or less if those elements reacted in turn"]}, "run_times": ["structure search with the learned potential PET-MAD, 6 runs (116 to 200 atoms): 526 to 1,225 s each on 16 vCPUs (AMD EPYC, Intel Xeon).", "r²SCAN relaxation in our DFT code, 2 runs (116 to 159 atoms): 80 to 181 s each on 16 vCPUs (AMD EPYC, Intel Xeon).", "r²SCAN single point in our DFT code (116 atoms): 453 s on 16 vCPUs (AMD EPYC).", "r²SCAN single point in our DFT code (159 atoms): 183 s on 16 vCPUs (AMD EPYC)."]}